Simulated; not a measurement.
{"formula": "BaCO3", "space_group": "Pnma", "property": "relaxed structure and ground state", "method": {"name": "r²SCAN", "program": "VASP 6.6.1", "in_general": "The crystal is relaxed with density functional theory in VASP, a plane-wave PAW code, using r²SCAN, a meta-GGA functional, with spin. DFT starts from a learned potential's guess (PET-MAD or PET-OMat) where that lies near the starting structure, and from the starting structure too where the guess goes far. A few collinear magnetic orders are tried wherever a moment survives, and the relaxation keeps the starting symmetry unless such an order lowers it. All this is at 0 K, for perfectly ordered crystals, without zero-point energy, spin–orbit coupling, a Hubbard U or long-range dispersion forces. VASP gives the energies, forces and stresses, and our own optimiser moves the atoms and the cell, with the stress corrected for the finite cutoff."}, "structure": {"cell": {"a": 6.406, "b": 5.331, "c": 8.943}, "sites": [["Ba", "4c", 0.2459, 0.25, 0.084], ["C", "4c", 0.0823, 0.25, 0.7444], ["O", "4c", 0.0887, 0.25, 0.6002], ["O", "8d", 0.0828, 0.0405, 0.8166]], "relaxed_in": "r²SCAN", "starting_structure": "a measured one from the Crystallography Open Database", "before_relaxation": {"space_group": "Pnma", "cell": {"a": 6.434, "b": 5.315, "c": 8.904}, "sites": [["Ba", "4c", 0.2456, 0.25, 0.0836], ["C", "4c", 0.0783, 0.25, 0.7444], ["O", "4c", 0.0894, 0.25, 0.5989], ["O", "8d", 0.082, 0.0399, 0.8168]]}}, "values": {"volume_Å3_per_atom": 15.27, "density_g_per_cm3": 4.29, "formation_energy_eV_per_atom": -2.45, "cohesive_energy_eV_per_atom": 6.06, "band_gap_eV": 4.97, "least_direct_gap_eV": 4.97, "magnetic_order": "none"}, "measured": ["Measured at an unlisted temperature: a = 6.434 Å, b = 5.315 Å and c = 8.904 Å (Antao and Hassan, The Canadian Mineralogist, 2009; COD 9013804). The relaxed volume is 0.3% larger. In the measured cell, the relaxed fractional coordinates put every atom within 0.03 Å of its measured place."], "notes_on_the_results": {"notes": ["Relaxed BaCO₃: space group Pnma, 20 atoms in the primitive cell, 15.27 Å³ per atom, 4.29 g/cm³", "Neighbours: Ba has 9 O at 2.75 to 2.87 Å. C has 3 O at 1.29 Å. O1 has 1 C at 1.29 Å and 3 Ba (1 at 2.75 and 2 at 2.87 Å). O2 has 1 C at 1.29 Å and 3 Ba (1 at 2.76, 1 at 2.82 and 1 at 2.84 Å). The shortest Ba–C distance is 3.21 Å.", "Formation energy: −2.450 eV per atom, from bcc Ba (space group Im-3m), graphite (space group P6_3/mmc) and O₂ molecules.", "Cohesive energy: 6.06 eV per atom, from free atoms. The elements' own are Ba 2.03, C 7.61, O 2.81.", "Magnetism: no moments survive from a start with parallel spins.", "Band gap (r²SCAN): 4.97 eV, direct, at Γ."]}, "run_times": {"this_calculation": ["VASP, r²SCAN single point, 2 runs (20 atoms): 4.2 min (18 k-points, spin-polarised, light settings) and 6.3 min (72 k-points) on 4 vCPUs.", "The learned potential PET-OMat, finite-difference Hessian to precondition DFT's relaxation (20 atoms): 12 s on 4 vCPUs (AMD EPYC).", "VASP, r²SCAN relaxation (20 atoms, 18 k-points, 3 steps): 4.8 min on 16 vCPUs (AMD EPYC).", "VASP, r²SCAN single point with band energies (20 atoms, 36 k-points, bands at 76 k-points): 3.4 min on 16 vCPUs (Intel Xeon).", "Together these used 2.9 vCPU-hours."]}}